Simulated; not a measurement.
{"formula": "ZrSiS", "space_group": "P4/nmm", "property": "the optical frequencies, with the atoms that move in each", "method": {"name": "lattice dynamics at Γ, starting from the crystal as relaxed in RPBE", "program": "our DFT code", "run_in": "RPBE", "as_run": ["Our DFT code calculated the vibrations at Γ by perturbation theory in RPBE, for the relaxed crystal."], "in_general": "The harmonic frequencies at the zone centre of the primitive cell are calculated in the ground state's own method and magnetic order, for a metal or an insulator. They leave out the longitudinal shift, anharmonicity and the rest of the zone, so they can't show that a crystal is stable. Against 15 or more crystals' measurements, r²SCAN's and HSE06's highest frequency was typically 2 or 3% off, more if soft. Our DFT code gives the force constants, or VASP the forces on displaced atoms, from which our own scripts take them. The scripts impose the crystal's symmetry and the acoustic sum rule, and find the modes."}, "notes": ["Our DFT code calculated the vibrations at Γ by perturbation theory in RPBE, for the relaxed crystal."], "values": {"lowest_optical_vibration_at_Γ_in_cm⁻¹": 127, "highest_vibration_at_Γ_without_the_longitudinal_shift_in_cm⁻¹": 334}, "structure": {"origin_choice": 2, "cell": {"a": 3.573, "c": 8.215}, "sites": [["Zr", "2c", 0.25, 0.25, 0.2676], ["Si", "2a", 0.75, 0.25, 0], ["S", "2c", 0.25, 0.25, 0.6234]], "relaxed_in": "RPBE", "starting_structure": "a measured one from the Crystallography Open Database"}, "notes_on_the_results": {"notes": ["Optical vibrations at Γ in cm⁻¹, each with the element that has the largest share of its kinetic energy: 127 (×2, 84% Zr), 181 (76% Zr), 187 (×2, 77% Si), 250 (79% S), 264 (×2, 61% S), 283 (76% S), 296 (×2, 79% S), 296 (100% Si), 330 (77% Si), 334 (×2, 90% Si).", "Each element's frequency in cm⁻¹, if one of its atoms moved in every primitive cell, all in step, with the other atoms held, as a root mean square over sites and directions: Zr 177, Si 274 and S 249. That leaves out the forces between an atom and its own copies, the nearest 3.6 Å away, so an atom that moved alone could be far faster. The root mean square of all the frequencies at Γ, with the three acoustic ones as zero, is 237 cm⁻¹."]}, "run_times": {"this_calculation": ["Our DFT code, RPBE DFPT Γ-point phonons with their ground state (6 atoms, 784 k-points): 21 s on 16 vCPUs (AMD EPYC)."]}}